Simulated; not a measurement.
{"molecule": "ZrCp(NH2)3", "what": "How triamido(cyclopentadienyl)zirconium ionises, takes up an electron and breaks into ions, in the gas", "formula": "C5H11N3Zr", "ligands": {"Cp": "cyclopentadienyl", "NH2": "amido"}, "about": "Each species is calculated as one molecule in vacuum, in its lowest form found. Molecules are chosen to fill series, and some have never been made.", "series": ["The ions of MCp(NH2)3, in the gas", "The ions of Zr(NH2)3X, in the gas", "The ions of ZrCpX3, in the gas", "The ions of ZrCp(NH2)ₙ, in the gas", "Ions by the loss of Cp from MCp(NH2)3, in the gas", "Ions by the loss of X from Zr(NH2)3X, in the gas", "Ions by the loss of Cp from ZrCpX3, in the gas", "Ions by the loss of Cp from ZrCp(NH2)ₙ, in the gas", "Ions by the loss of NH2 from MCp(NH2)3, in the gas", "Ions by the loss of NH2 from Zr(NH2)3X, in the gas", "Ions by the loss of X from ZrCpX3, in the gas", "Ions by the loss of NH2 from ZrCp(NH2)ₙ, in the gas"], "method": {"program": "PySCF 2.15.1, with density fitting. Our own code converges most of its orbitals, by direct minimisation, moves the atoms, and does some of its sums in a faster order.", "structures": "Relaxed in ωB97X-D3(BJ) and def2-TZVP (def2-SVP on C and H past 12 atoms), with core potentials beyond Kr, and with diffuse s and p functions for an anion. Differences of its forces gave the harmonic vibrations. Hirshfeld's charges and spins rest on spherical, spin-restricted Hartree–Fock atoms in their ground configurations, with fractional fillings.", "search": "A neutral's shapes, conformers and spins were searched with the learned potential OrbMol-v2, and then with DFT. Each ion was relaxed in its likely spins, first in def2-SVP, from the neutral's structure, from forms that the potential proposed and, with up to 8 atoms, from stretched and bent ones. It's the lowest form that any start reached, even if its bonds changed. Other isomers weren't searched for, and may lie lower.", "energies": "Differences of single points on those structures, with all electrons and scalar relativity (X2C), in x2c-TZVPPall with diffuse s, p and d functions (on H, x2c-TZVPall with a diffuse s). Each electronic state is the lowest found in ωB97X-D3(BJ), and the other methods start from it. Open shells are unrestricted, and so is a singlet where that was found to lower it. The main method is ωB97M-V, whose VV10 term is added after convergence, and B2GP-PLYP is a double hybrid. Each species has the spin that is lowest in ωB97M-V, unless all three other functionals put another lower. PBE0, and r²SCAN more so, tend to spread a hole or an extra electron too widely, which makes such ions too stable. An anion counts only if it holds its electron, in ωB97M-V and at its own structure, since the energy of one that doesn't depends on the basis.", "shared_terms": "Every method's value includes the same spin–orbit shift, from two-component X2C with Boettger's screening, in a split-valence basis, with 30% exact and 70% non-collinear Slater exchange, whose spin part is scaled where a transition metal's spin would otherwise change. In tests that scaling itself lowered a state by up to 0.14 eV (2% of an ionisation energy), and which states had it isn't recorded. The shift can also miss much of a degenerate level's lowering, which matters most in small radicals of heavy metals. Adiabatic values and thresholds are for 0 K, with the same unscaled zero-point energies. Vertical ones have none. An affinity is positive where the anion lies below the neutral.", "neutrals_whose_search_was_refined_in_PBE0-D3(BJ)_in_dft": ["ZrCp(NH2)3", "Zr(NH2)3", "Cp", "ZrCp(NH2)2", "NH2"]}, "checks_against_measurements": ["On 24 measured vertical ionisation energies of transition metals' compounds (d⁰ and d¹⁰ halides and oxides, metallocenes and two carbonyls), ωB97M-V is off by a mean of 0.22 eV (2.3%), which passes the limit of 5% that was set beforehand, as do its trends. It had no case like this one, so this counts as unchecked.", "On 23 measured adiabatic ionisation energies of transition metals' compounds (small oxides, carbonyls, Cp compounds and three monofluorides), ωB97M-V is off by a mean of 0.22 eV (2.9%), which passes the limit of 5% that was set beforehand, as do its trends. It had no case like this one, so this counts as unchecked.", "On 36 measured adiabatic electron affinities of transition metals' compounds (mostly oxides and carbonyls, with only two halides), ωB97M-V is off by a mean of 0.20 eV (9.8%), which passes the limit of 12% that was set beforehand, as do its trends. It had no case like this one, so this counts as unchecked.", "On 14 measured vertical detachment energies (two thirds of them of metal halides' closed-shell anions), ωB97M-V is off by a mean of 0.13 eV (2.7%), but that is too few to judge. It gave no value for 1 more. Its mean signed error is -2.0%, and its largest is 0.22 eV. Its differences between related molecules are 17% off, and 5 of the 5 that are clearly not zero have the right sign. The other methods' mean errors are PBE0-D3(BJ) 11.1% on 14, r²SCAN-D4 15.0% on 14, B2GP-PLYP-D3(BJ) 5.4% on 14, CCSD(T) 1.2% on 14.", "On 16 measured thresholds of dissociative ionisation (of halomethanes, three hydrides and three carbonyls), ωB97M-V is off by a mean of 0.25 eV (2.1%), which passes the limit of 3% that was set beforehand, as do its trends. It had no case like this one, so this counts as unchecked.", "Vertical affinities and the other thresholds have no check of their own."], "check_of_the_search": "120 of these molecules, of up to 25 atoms, were drawn at random and calculated again from other starts, with twice the search. Of 63 main-group ones, 59 kept their ionisation energies and adiabatic affinity within 0.05 eV (about 0.5% of an ionisation energy), and in 1 a value changed by over 0.2 eV or only one search found the ion. Of 57 with a transition metal, 54 kept their ionisation energies and adiabatic affinity within 0.05 eV (about 0.5% of an ionisation energy), and in none a value changed by over 0.2 eV or only one search found the ion.", "check_in_a_second_code": "Psi4 1.11 repeated ωB97M-V's single points for 56 small molecules drawn at random, from its own first guess and with no search for the electronic state. Of 99 adiabatic ionisation energies and affinities, 88 agree within 0.02 eV (about 0.2% of an ionisation energy, or 1% of an affinity), and 9 differ by over 0.1 eV. In 8 of those Psi4's total energies are the higher, as they would be if it stopped in a higher state. The median difference is 0.3 meV. ", "doubts": ["Some of these results are doubtful; see the notes after them."], "ionisation": {"vertical_ionisation_energy": {"eV": {"ωB97M-V": 8.58, "PBE0-D3(BJ)": 8.17, "r²SCAN-D4": 7.94, "B2GP-PLYP-D3(BJ)": 8.53}, "agreement": "They agree on its sign, and span 0.64 eV (7% of ωB97M-V's).", "of_which_eV": {"spin–orbit": 0.0}}, "adiabatic_ionisation_energy": {"eV": {"ωB97M-V": 7.82, "PBE0-D3(BJ)": 7.56, "r²SCAN-D4": 7.47, "B2GP-PLYP-D3(BJ)": 7.76}, "agreement": "They agree on its sign, and span 0.35 eV (4% of ωB97M-V's).", "of_which_eV": {"zero-point": -0.01, "spin–orbit": 0.0}}, "the_ion's_relaxation_from_the_neutral's_structure_in_ωB97M-V_eV": -0.76, "the_orbital_that_is_emptied_in_ωB97M-V": {"percent_on": {"N 2p": 73, "C 2p": 18, "Zr 4d": 8}, "rms_radius_Å": 2.1, "without_that_electron_it_is_a": "doublet"}}, "attachment": {"adiabatic_electron_affinity": {"eV": {"ωB97M-V": -0.42, "PBE0-D3(BJ)": -0.39, "r²SCAN-D4": -0.31, "B2GP-PLYP-D3(BJ)": -0.47}, "agreement": "They agree on its sign, and span 0.16 eV (38% of ωB97M-V's).", "of_which_eV": {"zero-point": 0.11, "spin–orbit": 0.0}}, "anion's_vertical_detachment_energy": {"eV": {"ωB97M-V": 0.03, "PBE0-D3(BJ)": 0.1, "r²SCAN-D4": 0.14, "B2GP-PLYP-D3(BJ)": -0.02}, "agreement": "They leave its sign open, as one is within 0.05 eV of zero, and span 0.16 eV.", "of_which_eV": {"spin–orbit": 0.0}}, "the_extra_electron's_orbital_in_the_relaxed_anion_in_ωB97M-V": {"percent_on": {"Zr 4d": 72, "C 2p": 10, "H 1s": 6, "Zr 5s": 4, "beyond the free atoms' filled and partly filled shells": 5}, "rms_radius_Å": 2.0, "without_that_electron_it_is_a": "singlet"}, "notes": ["At the neutral's structure, ZrCp(NH2)3⁻ isn't bound in these calculations, so no vertical affinity is given.", "In ωB97M-V the anion lies above the neutral and a free electron, so it's at best metastable."]}, "breaking": {"a_threshold_is": "The least energy that an electron has to bring, for two parts at rest in their lowest forms. An ion can appear later than that, since no barrier or rate of breaking is calculated, and attachment happens only at the molecule's resonances, which aren't calculated either. A negative threshold means that the step gives out energy. To break a bond into neutrals or an ion pair, an electron usually has to excite the molecule first, which can take several eV more than the energy given. Only the breaks that are listed were calculated, and another, such as one within a ligand or the loss of H2 or HX, may need less.", "breaks": [{"parts": [{"species": "Zr(NH2)3", "name": "triamidozirconium", "spins": {"Zr(NH2)3": "doublet", "Zr(NH2)3⁺": "singlet", "Zr(NH2)3⁻": "singlet"}, "in_ωB97M-V_eV": {"adiabatic ionisation energy": 5.72, "adiabatic electron affinity": 0.08}}, {"species": "Cp", "name": "cyclopentadienyl radical", "spins": {"Cp": "doublet", "Cp⁺": "triplet", "Cp⁻": "singlet"}, "in_ωB97M-V_eV": {"adiabatic ionisation energy": 8.32, "adiabatic electron affinity": 1.78}}], "thresholds": [{"bond dissociation energy at 0 K": "ZrCp(NH2)3 → Zr(NH2)3 + Cp", "eV": {"ωB97M-V": 4.14, "PBE0-D3(BJ)": 3.98, "r²SCAN-D4": 3.88, "B2GP-PLYP-D3(BJ)": 4.28}, "agreement": "They agree on its sign, and span 0.40 eV (10% of ωB97M-V's).", "of_which_eV": {"zero-point": -0.22, "spin–orbit": 0.0}}, {"dissociative ionisation": "e⁻ + ZrCp(NH2)3 → Zr(NH2)3⁺ + Cp + 2 e⁻", "eV": {"ωB97M-V": 9.86, "PBE0-D3(BJ)": 9.71, "r²SCAN-D4": 9.63, "B2GP-PLYP-D3(BJ)": 10.02}, "agreement": "They agree on its sign, and span 0.39 eV (4% of ωB97M-V's).", "of_which_eV": {"zero-point": -0.14, "spin–orbit": 0.0}, "dissociation_energy_of_ZrCp(NH2)3⁺_into_these_in_ωB97M-V_eV": 2.05}, {"dissociative ionisation": "e⁻ + ZrCp(NH2)3 → Zr(NH2)3 + Cp⁺ + 2 e⁻", "eV": {"ωB97M-V": 12.46, "PBE0-D3(BJ)": 12.23, "r²SCAN-D4": 12.07, "B2GP-PLYP-D3(BJ)": 12.47}, "agreement": "They agree on its sign, and span 0.40 eV (3% of ωB97M-V's).", "of_which_eV": {"zero-point": -0.14, "spin–orbit": 0.0}, "dissociation_energy_of_ZrCp(NH2)3⁺_into_these_in_ωB97M-V_eV": 4.64}, {"dissociative attachment": "e⁻ + ZrCp(NH2)3 → Zr(NH2)3⁻ + Cp", "eV": {"ωB97M-V": 4.06, "PBE0-D3(BJ)": 3.96, "r²SCAN-D4": 3.89, "B2GP-PLYP-D3(BJ)": 4.08}, "agreement": "They agree on its sign, and span 0.19 eV (5% of ωB97M-V's).", "of_which_eV": {"zero-point": -0.29, "spin–orbit": 0.0}, "dissociation_energy_of_ZrCp(NH2)3⁻_into_these_in_ωB97M-V_eV": 3.64}, {"dissociative attachment": "e⁻ + ZrCp(NH2)3 → Zr(NH2)3 + Cp⁻", "eV": {"ωB97M-V": 2.36, "PBE0-D3(BJ)": 2.25, "r²SCAN-D4": 2.19, "B2GP-PLYP-D3(BJ)": 2.45}, "agreement": "They agree on its sign, and span 0.26 eV (11% of ωB97M-V's).", "of_which_eV": {"zero-point": -0.22, "spin–orbit": 0.0}, "dissociation_energy_of_ZrCp(NH2)3⁻_into_these_in_ωB97M-V_eV": 1.94}, {"ion pair": "e⁻ + ZrCp(NH2)3 → Zr(NH2)3⁺ + Cp⁻ + e⁻", "eV": {"ωB97M-V": 8.08, "PBE0-D3(BJ)": 7.97, "r²SCAN-D4": 7.94, "B2GP-PLYP-D3(BJ)": 8.18}, "agreement": "They agree on its sign, and span 0.24 eV (3% of ωB97M-V's).", "of_which_eV": {"zero-point": -0.14, "spin–orbit": 0.0}}]}, {"parts": [{"species": "ZrCp(NH2)2", "name": "diamido(cyclopentadienyl)zirconium", "spins": {"ZrCp(NH2)2": "doublet", "ZrCp(NH2)2⁺": "singlet"}, "in_ωB97M-V_eV": {"adiabatic ionisation energy": 5.6}, "notes": ["The lowest form found of ZrCp(NH2)2⁻ doesn't hold its electron in ωB97M-V."]}, {"species": "NH2", "name": "amino radical", "spins": {"NH2": "doublet", "NH2⁺": "triplet", "NH2⁻": "singlet"}, "in_ωB97M-V_eV": {"adiabatic ionisation energy": 11.11, "adiabatic electron affinity": 0.67}}], "thresholds": [{"bond dissociation energy at 0 K": "ZrCp(NH2)3 → ZrCp(NH2)2 + NH2", "eV": {"ωB97M-V": 4.02, "PBE0-D3(BJ)": 3.89, "r²SCAN-D4": 3.86, "B2GP-PLYP-D3(BJ)": 4.05}, "agreement": "They agree on its sign, and span 0.19 eV (5% of ωB97M-V's).", "of_which_eV": {"zero-point": -0.2, "spin–orbit": 0.0}}, {"dissociative ionisation": "e⁻ + ZrCp(NH2)3 → ZrCp(NH2)2⁺ + NH2 + 2 e⁻", "eV": {"ωB97M-V": 9.62, "PBE0-D3(BJ)": 9.46, "r²SCAN-D4": 9.46, "B2GP-PLYP-D3(BJ)": 9.62}, "agreement": "They agree on its sign, and span 0.16 eV (2% of ωB97M-V's).", "of_which_eV": {"zero-point": -0.13, "spin–orbit": 0.0}, "dissociation_energy_of_ZrCp(NH2)3⁺_into_these_in_ωB97M-V_eV": 1.8}, {"dissociative ionisation": "e⁻ + ZrCp(NH2)3 → ZrCp(NH2)2 + NH2⁺ + 2 e⁻", "eV": {"ωB97M-V": 15.13, "PBE0-D3(BJ)": 14.99, "r²SCAN-D4": 14.94, "B2GP-PLYP-D3(BJ)": 15.13}, "agreement": "They agree on its sign, and span 0.19 eV (1% of ωB97M-V's).", "of_which_eV": {"zero-point": -0.26, "spin–orbit": 0.0}, "dissociation_energy_of_ZrCp(NH2)3⁺_into_these_in_ωB97M-V_eV": 7.31}, {"dissociative attachment": "e⁻ + ZrCp(NH2)3 → ZrCp(NH2)2 + NH2⁻", "eV": {"ωB97M-V": 3.35, "PBE0-D3(BJ)": 3.35, "r²SCAN-D4": 3.32, "B2GP-PLYP-D3(BJ)": 3.41}, "agreement": "They agree on its sign, and span 0.09 eV (3% of ωB97M-V's).", "of_which_eV": {"zero-point": -0.21, "spin–orbit": 0.0}, "dissociation_energy_of_ZrCp(NH2)3⁻_into_these_in_ωB97M-V_eV": 2.93}, {"ion pair": "e⁻ + ZrCp(NH2)3 → ZrCp(NH2)2⁺ + NH2⁻ + e⁻", "eV": {"ωB97M-V": 8.95, "PBE0-D3(BJ)": 8.92, "r²SCAN-D4": 8.92, "B2GP-PLYP-D3(BJ)": 8.97}, "agreement": "They agree on its sign, and span 0.05 eV (1% of ωB97M-V's).", "of_which_eV": {"zero-point": -0.14, "spin–orbit": 0.0}}]}], "notes": ["In ωB97M-V the lowest dissociative ionisation here is e⁻ + ZrCp(NH2)3 → ZrCp(NH2)2⁺ + NH2 + 2 e⁻, at 9.62 eV. It's the lowest in the other methods too.", "In ωB97M-V the lowest dissociative attachment here is e⁻ + ZrCp(NH2)3 → Zr(NH2)3 + Cp⁻, at 2.36 eV. It's the lowest in the other methods too."]}, "structures": [{"species": "ZrCp(NH2)3", "spin": "singlet", "in_ωB97X-D3(BJ)": {"parts": [{"part": "Zr", "count": 1, "Hirshfeld_charge_e": 0.63}, {"part": "Cp", "count": 1, "distances_Å": {"Zr–C": [2.492, 2.513, 2.513, 2.561, 2.561]}, "Hirshfeld_charge_e": -0.02}, {"part": "NH2", "count": 3, "distances_Å": {"Zr–N": 2.057}, "Hirshfeld_charge_e": -0.2}], "angles_degrees": {"Cp–Zr–N": [109, 125], "N–Zr–N": [100, 113]}, "zero_point_energy_eV": 4.335, "atoms_Å": "Zr 0.000 0.000 0.000; C -0.438 2.120 1.234; C -0.771 1.077 2.136; C -1.924 0.416 1.638; C -2.299 1.043 0.428; C -1.380 2.093 0.173; H 0.401 2.810 1.331; H -0.228 0.821 3.047; H -2.420 -0.439 2.096; H -3.135 0.753 -0.209; H -1.389 2.757 -0.692; N 1.977 0.384 -0.421; H 2.756 0.197 0.197; H 2.313 0.919 -1.212; N 0.201 -1.767 1.034; H 0.767 -2.522 0.663; H -0.265 -2.097 1.866; N -0.720 -0.247 -1.911; H -0.246 -0.856 -2.568; H -1.579 0.072 -2.336"}}, {"species": "ZrCp(NH2)3⁺", "spin": "doublet", "⟨S²⟩_in_ωB97M-V": 0.76, "starts_relaxed": {"by the learned potential": 36, "by DFT": 3}, "in_ωB97X-D3(BJ)": {"parts": [{"part": "Zr", "count": 1, "Hirshfeld_charge_e": 0.71, "Hirshfeld_spin": -0.01}, {"part": "Cp", "count": 1, "distances_Å": {"Zr–C": [2.481, 2.482, 2.51, 2.512, 2.516]}, "Hirshfeld_charge_e": 0.24, "Hirshfeld_spin": 0.18}, {"part": "NH2", "count": 2, "distances_Å": {"Zr–N": 2.014}, "Hirshfeld_charge_e": -0.1, "Hirshfeld_spin": 0.02}, {"part": "NH2", "count": 1, "distances_Å": {"Zr–N": 2.224}, "Hirshfeld_charge_e": 0.25, "Hirshfeld_spin": 0.79}], "angles_degrees": {"Cp–Zr–N": [100, 116], "N–Zr–N": [104, 114]}, "zero_point_energy_eV": 4.326, "atoms_Å": "Zr 0.000 0.000 0.000; C -0.508 2.060 1.285; C -1.096 0.969 2.005; C -2.148 0.446 1.225; C -2.212 1.199 0.014; C -1.200 2.204 0.065; H 0.318 2.682 1.634; H -0.792 0.621 2.992; H -2.802 -0.382 1.499; H -2.976 1.101 -0.759; H -1.003 2.953 -0.703; N 1.680 0.828 -0.740; H 2.530 0.283 -0.873; H 1.903 1.791 -0.956; N 0.298 -1.739 0.971; H 1.144 -2.288 0.833; H -0.239 -2.190 1.701; N -1.154 -0.583 -1.810; H -1.826 -1.351 -1.865; H -1.140 -0.097 -2.708"}}, {"species": "ZrCp(NH2)3⁻", "spin": "doublet", "⟨S²⟩_in_ωB97M-V": 0.75, "starts_relaxed": {"by the learned potential": 36, "by DFT": 3}, "in_ωB97X-D3(BJ)": {"parts": [{"part": "Zr", "count": 1, "Hirshfeld_charge_e": 0.41, "Hirshfeld_spin": 0.68}, {"part": "Cp", "count": 1, "distances_Å": {"Zr–C": [2.489, 2.509, 2.566, 2.572, 2.62]}, "Hirshfeld_charge_e": -0.4, "Hirshfeld_spin": 0.18}, {"part": "NH2", "count": 2, "distances_Å": {"Zr–N": 2.142}, "Hirshfeld_charge_e": -0.35, "Hirshfeld_spin": 0.06}, {"part": "NH2", "count": 1, "distances_Å": {"Zr–N": 2.135}, "Hirshfeld_charge_e": -0.31, "Hirshfeld_spin": 0.01}], "angles_degrees": {"Cp–Zr–N": [108, 119, 125], "N–Zr–N": [82, 109, 112]}, "zero_point_energy_eV": 4.221, "atoms_Å": "Zr 0.000 0.000 0.000; C -0.329 1.344 2.225; C -1.305 0.317 2.194; C -2.185 0.555 1.102; C -1.722 1.741 0.449; C -0.577 2.222 1.145; H 0.510 1.409 2.921; H -1.348 -0.540 2.869; H -3.065 -0.030 0.836; H -2.149 2.181 -0.454; H 0.018 3.094 0.872; N 1.237 0.998 -1.436; H 1.142 0.899 -2.444; H 1.950 1.695 -1.262; N 1.102 -1.435 1.133; H 1.740 -2.096 0.706; H 1.167 -1.539 2.136; N -0.763 -0.951 -1.753; H -0.400 -0.809 -2.692; H -1.538 -1.599 -1.817"}}], "notes_on_the_results": {"doubts": ["ZrCp(NH2)3⁻ holds its electron so weakly that more diffuse functions might bind it markedly more."]}, "run_times": ["ωB97X-D3(BJ) relaxations of a neutral species, with its vibrations, and its single points in four functionals and with spin–orbit coupling, and its ions at that structure, its Hartree–Fock orbitals and its dipole in small fields, in PySCF, 2 runs (17 to 20 atoms): 1,583 to 1,669 s each on 8 vCPUs (AMD EPYC).", "search over the ions' shapes, conformers and spins, with the learned potential OrbMol-v2, 5 runs (3 to 20 atoms): 16 to 151 s each on 4 vCPUs (AMD EPYC, Intel Xeon).", "ωB97X-D3(BJ) relaxations of a cation, with its vibrations, and its single points in four functionals and with spin–orbit coupling, in PySCF, 2 runs (17 to 20 atoms): 1,374 to 2,038 s each on 8 vCPUs (AMD EPYC).", "ωB97X-D3(BJ) relaxations of an anion, with its vibrations, and its single points in four functionals and with spin–orbit coupling, in PySCF (20 atoms): 3,314 s on 8 vCPUs (AMD EPYC).", "ωB97X-D3(BJ) relaxations of a neutral species, with its vibrations, and its single points in four functionals and with spin–orbit coupling, and its ions at that structure, its Hartree–Fock orbitals and its dipole in small fields, in PySCF, 3 runs (3 to 10 atoms): 36 to 826 s each on 4 vCPUs (AMD EPYC).", "ωB97X-D3(BJ) relaxations of a cation, with its vibrations, and its single points in four functionals and with spin–orbit coupling, in PySCF, 3 runs (3 to 10 atoms): 22 to 537 s each on 4 vCPUs (AMD EPYC).", "ωB97X-D3(BJ) relaxations of an anion, with its vibrations, and its single points in four functionals and with spin–orbit coupling, in PySCF, 3 runs (3 to 10 atoms): 26 to 953 s each on 4 vCPUs (AMD EPYC).", "ωB97X-D3(BJ) relaxations of an anion, in PySCF (17 atoms): 2,268 s on 8 vCPUs (AMD EPYC)."]}